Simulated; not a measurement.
{"formula": "CaSiP2", "space_group": "P4_12_12", "property": "lattice thermal conductivity", "of": {"temperature_K": 600}, "method": {"name": "the phonons' Boltzmann equation with three-phonon, four-phonon and isotope scattering, and wave-like tunnelling between branches, on forces from r²SCAN", "program": "The DFT code, phono3py 4.13 and FourPhonon 1.3, with our own scripts for the force constants", "known_error": "In our test of r²SCAN near 300 K on 44 crystals that are bonded in three dimensions, it lay typically 13% above single crystals' measured values and 50% above polycrystals', and one in ten was off by a factor of 2."}, "notes": ["The crystal is taken as perfectly ordered, and any mixing of its elements on one kind of site, as in a solid solution, would usually lower the conductivity, and greatly if their masses differ widely.", "The conductivity is a mean over directions, for the perfect lattice as it is at 0 K, whether or not that survives to this temperature.", "The force constants were fitted to the forces in 36 randomly displaced supercells, with Born charges found by perturbation theory with r²SCAN.", "The strongest bonds set the cubic forces' share, which says little of a loosely held atom.", "The carriers' medians are weighted by the heat that each mode carries, and that of the free path needn't be the product of the other two. These medians follow whichever modes still carry the heat, so more scattering can raise them.", "Branches are counted from the lowest at each wavevector.", "The phonons' mesh has 75 wavevectors, and a listed mode's share of the heat is that of all its equivalent wavevectors together. The modes nearest Γ also stand for the longer waves that the mesh misses, so their shares, and those of the lowest frequencies, depend on the mesh.", "Tunnelling between branches is in the conductivity, and is left out of the shares of the heat and of the medians.", "An element's sites are numbered in the order in which the structure lists them.", "Wavevectors q are in the reciprocal axes of the conventional cell.", "The remaining notes are on the crystal's structure and ground state.", "The gap in r²SCAN is typically 20 to 30% too narrow, by our tests."], "structure": {"cell": {"a": 7.185, "c": 26.24}, "sites": [["Ca", "8b", 0.1229, 0.1544, 0.0689], ["Ca", "8b", 0.1286, 0.3444, 0.6858], ["Si", "8b", 0.1148, 0.627, 0.7943], ["Si", "8b", 0.1157, 0.124, 0.8], ["P", "4a", 0.3653, 0.3653, 0], ["P", "4a", 0.8831, 0.8831, 0], ["P", "8b", 0.0668, 0.8688, 0.8482], ["P", "8b", 0.072, 0.3821, 0.8474], ["P", "8b", 0.1132, 0.6324, 0.4917]], "relaxed_in": "r²SCAN", "starting_structure": "a calculated one from the Materials Project"}, "values": {"conductivity_W_per_m_K": 1.2, "conductivity_by_axis_W_per_m_K": {"a": 1.2, "b": 1.2, "c": 1.1}, "isotopically_pure_conductivity_W_per_m_K": 1.2, "conductivity_in_100_nm_grains_W_per_m_K": 1.1, "conductivity_by_axis_within_one_100_nm_grain_W_per_m_K": {"a": 1.2, "b": 1.2, "c": 0.91}, "frequency_below_which_heat_is_carried_in_100_nm_grains_cm-1": {"50%": 63, "90%": 229}, "percent_of_heat_by_the_lowest_three_branches_in_100_nm_grains": 42, "lattice_thermal_diffusivity_mm2_per_s": 0.64, "isochoric_heat_capacity_MJ_per_m3_K": 1.88, "heat_carriers": {"median_free_path_nm": 14, "median_speed_km_per_s": 3.1, "median_lifetime_ps": 4.2, "percent_of_heat_capacity_that_carries_half_the_heat": 0.46}, "frequency_below_which_heat_is_carried_cm-1": {"50%": 57, "90%": 188}, "percent_of_heat_by_frequency_cm-1": {"0 to 50": 44, "50 to 100": 37, "100 to 150": 6, "150 to 200": 3, "200 to 250": 2, "250 to 300": 2, "300 to 350": 0, "350 to 400": 1, "over 400": 4}, "percent_of_heat_by_branch": {"1": 16, "2": 13, "3": 18, "4": 7, "5": 3, "6": 13, "7 to 192": 29}, "modes_that_carry_the_most_heat": [{"branch": 3, "at": "q = (0, 0, 1/3)", "equivalent_wavevectors": 2, "frequency_cm-1": 29, "speed_km_per_s": 6.5, "lifetime_ps": 24, "percent_of_heat": 8.4}, {"branch": 3, "at": "q = (1/5, 0, 1/3)", "equivalent_wavevectors": 8, "frequency_cm-1": 40, "speed_km_per_s": 3.1, "lifetime_ps": 7.3, "percent_of_heat": 6.2}, {"branch": 2, "at": "q = (1/5, 0, 0)", "equivalent_wavevectors": 4, "frequency_cm-1": 35, "speed_km_per_s": 3.8, "lifetime_ps": 6.6, "percent_of_heat": 5.0}, {"branch": 6, "at": "q = (1/5, 0, 1/3)", "equivalent_wavevectors": 8, "frequency_cm-1": 68, "speed_km_per_s": 4.9, "lifetime_ps": 2.0, "percent_of_heat": 4.2}, {"branch": 6, "at": "q = (1/5, 0, 0)", "equivalent_wavevectors": 4, "frequency_cm-1": 64, "speed_km_per_s": 5.2, "lifetime_ps": 2.9, "percent_of_heat": 4.2}, {"branch": 4, "at": "q = (1/5, 0, 1/3)", "equivalent_wavevectors": 8, "frequency_cm-1": 49, "speed_km_per_s": 3.1, "lifetime_ps": 8.1, "percent_of_heat": 3.9}, {"branch": 1, "at": "q = (1/5, 0, 1/3)", "equivalent_wavevectors": 8, "frequency_cm-1": 31, "speed_km_per_s": 2.9, "lifetime_ps": 4.8, "percent_of_heat": 3.6}, {"branch": 6, "at": "q = (0, 0, 1/3)", "equivalent_wavevectors": 2, "frequency_cm-1": 57, "speed_km_per_s": 6.5, "lifetime_ps": 6.7, "percent_of_heat": 3.4}], "heat_capacity_weighted_anharmonic_linewidth_percent_of_frequency": 3.4, "cubic_forces_at_classical_thermal_displacements_percent_of_harmonic": 24, "four_phonon_percent_of_heat_carrying_phonons_scattering": 12, "tunnelling_percent_of_conductivity": 38}, "ground_state": {"method": "r²SCAN", "program": "dft", "energy_above_hull_meV_per_atom": 14, "magnetic_order": "none"}, "notes_on_the_results": {"notes": ["The conductivity would be 9% higher without four-phonon scattering, and unchanged in the relaxation-time approximation.", "Our own correction for the longest sound waves, which phono3py's mesh samples poorly, gives 6% of the conductivity.", "The grains' walls are taken to scatter every phonon. The conductivity in grains includes 0.46 W/(m K) of tunnelling, which was calculated again with the walls' scattering added to the modes' widths. The values by axis within one grain include tunnelling.", "Tunnelling isn't calculated again for the mean values without four-phonon scattering and with one isotope of each element, but is held at 0.46 W/(m K).", "By the fitted force constants, the lowest optical mode at Γ is 40 cm⁻¹, moving the atoms mostly perpendicular to c, with 44% of its kinetic energy on P (13% on P5 and 10% on P3), 34% on Ca (17% on Ca2 and 17% on Ca1) and 22% on Si (11% on Si2 and 11% on Si1); and the lowest mode of the waves that double the cell, at Z, is 23 cm⁻¹, moving the atoms mostly perpendicular to c, with 47% of its kinetic energy on P (12% on P5 and 12% on P3), 31% on Ca (16% on Ca1 and 16% on Ca2) and 22% on Si (11% on Si2 and 11% on Si1). Under 40 cm⁻¹ the fit can be off by tens of cm⁻¹, and can hide a weak instability. A mode can be low because its atoms are heavy, so these shares needn't show which atom is held most loosely.", "A separate calculation of its harmonic spectrum, by frozen waves, found no imaginary mode at its own wavevectors.", "The remaining notes are on the crystal's structure and ground state.", "An estimate puts this formula's other structure higher. It rests on a stored DFT result in the DFT code's r²SCAN+rVV10, shifted by a fit to the scale of the DFT code's r²SCAN. Only the shift depends on a structure that a learned potential relaxed."]}, "run_times": {"this_property": ["Drawing of randomly displaced supercells: 7 s on 4 vCPUs (AMD EPYC).", "r²SCAN single point, 40 runs: from 16 s (192 atoms, 2 k-points) to 6.6 min (320 atoms, 3 k-points) on 16 vCPUs, summing to 68 min.", "r²SCAN DFPT permittivity and Born charges with their ground state (64 atoms, 18 k-points, further k-points of its own for the field's response): 11 s on one H100 GPU.", "phono3py and FourPhonon, phonon Boltzmann transport with three-phonon scattering and randomly sampled four-phonon processes, after a fit of force constants to given forces (64 atoms, 75 three-phonon q-points): 32 min on 16 vCPUs (AMD EPYC).", "Together these used 27 vCPU-hours and 11 s of an H100."]}}